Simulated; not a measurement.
{"formula": "Y6AuTe2", "space_group": "P-62m", "property": "Bader charges", "method": {"name": "r²SCAN+rVV10, with Bader's analysis of the density", "program": "our DFT code", "known_error": "In our tests on over 100 crystals, our DFT code's and VASP's mean charges of an element differed by 0.01 e in the median, and by about 0.3 e at most, in perchlorates, where our DFT code's match a calculation with all the electrons."}, "notes": ["Sites are numbered by element in the order of the structure's list, and are given only where an element's atoms differ by 0.05 e or more.", "A Bader charge is not an oxidation state: in a salt it's usually smaller, and in an alloy it also counts how the atoms share the space.", "Our own script averages the atoms' charges, and gives any maximum of the density on a bond between two like atoms of a non-metal or metalloid to those atoms.", "Electrons between the atoms, as in an electride, count as an atom's unless the density has a maximum there.", "The values leave out spin–orbit coupling."], "caution": "The crystal's structure or ground state is in some doubt; see the notes after the results.", "values": {"mean_charges_e": {"Y": 1.08, "Au": -2.7, "Te": -1.89}, "charges_of_unlike_sites_e": {"Y1": 0.92, "Y2": 1.24}, "mean_basin_volumes_Å3": {"Y": 21.6, "Au": 36.7, "Te": 39.8}}, "structure": {"cell": {"a": 8.402, "c": 4.019}, "sites": [["Y", "3f", 0.4016, 0, 0], ["Y", "3g", 0.7499, 0, 0.5], ["Au", "1a", 0, 0, 0], ["Te", "2d", "1/3", "2/3", 0.5]], "relaxed_in": "r²SCAN+rVV10", "starting_structure": "a calculated one from the Open Quantum Materials Database"}, "ground_state": {"method": "r²SCAN+rVV10", "program": "our DFT code", "energy_above_hull_meV_per_atom": 40, "magnetic_order": "ferromagnetic", "kind_of_order_is_decided_in_this_method": false}, "notes_on_the_results": {"notes": ["The remaining notes are on the crystal's structure and ground state.", "The crystal lies 40 meV per atom above another structure of this formula, one built by analogy with a form of Y₆AgTe₂, in space group Pnma.", "The magnetic order is undecided, since the lowest states are too close to rank with confidence. DFT often gives a metal weak moments that the real one lacks, so this one's may not be real."]}, "run_times": {"this_property": ["Our DFT code, r²SCAN+rVV10 single point with Bader charges (9 atoms, 432 k-points, spin-polarised): 50 s on 16 vCPUs (AMD EPYC)."]}}